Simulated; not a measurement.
{"formula": "C4H10Cl4O2W", "space_group": "Cc", "property": "effective masses", "method": {"name": "r²SCAN+rVV10 without spin–orbit coupling or phonons, as the bare bands' conductivity masses, averaged over each edge's carriers at 300 K", "program": "The DFT code and BoltzTraP2 26.3.1"}, "notes": ["A carrier's mass is the harmonic mean over directions.", "The distance to the next band is the least at one k-point, among the states within 0.1 eV of the edge.", "A density-of-states mass is that of one band with both spins which would hold as many carriers.", "Spin–orbit coupling on its heavy atoms can change the masses markedly.", "The moments are held in their order, which a real crystal may have lost at 300 K. Another order, even of nearly the same energy, can halve or double a heavy mass.", "Values are capped at 50 mₑ. A heavier mass is only rough, and the interpolation's noise can make it far too light.", "Coordinates of k are in the reciprocal axes of the conventional cell.", "The remaining notes are on the crystal's structure and ground state.", "Without a U, the gap in r²SCAN+rVV10 of a compound with moments on an open d shell can be several times too narrow.", "The magnetic orders were compared without spin–orbit coupling, which is strong on W, and can change which is lowest.", "r²SCAN+rVV10 can choose the wrong magnetic order, or give one to a crystal that really has none."], "caution": "Some of these results are doubtful; see the notes after them.", "structure": {"cell": {"a": 8.067, "b": 11.187, "c": 11.489, "beta": 89.55}, "sites": [["W", "4a", -0.0001, 0.23, 0.0021], ["H", "4a", 0.0095, 0.3128, 0.4986], ["H", "4a", 0.082, 0.1132, 0.4011], ["H", "4a", 0.1065, 0.2068, 0.5925], ["H", "4a", 0.1088, 0.4664, 0.623], ["H", "4a", 0.1733, 0.2397, 0.33], ["H", "4a", 0.2133, 0.3588, 0.7135], ["H", "4a", 0.2841, 0.0184, 0.8463], ["H", "4a", 0.3262, 0.4791, 0.6472], ["H", "4a", 0.3888, 0.0932, 0.2615], ["H", "4a", 0.4983, 0.015, 0.3732], ["C", "4a", 0.1224, 0.2619, 0.5145], ["C", "4a", 0.1682, 0.1878, 0.4104], ["C", "4a", 0.2234, 0.4174, 0.6378], ["C", "4a", 0.3792, 0.9493, 0.8467], ["O", "4a", 0.2571, 0.3455, 0.5353], ["O", "4a", 0.332, 0.1395, 0.4322], ["Cl", "4a", 0.1513, 0.0743, 0.0816], ["Cl", "4a", 0.2378, 0.3386, 0.9584], ["Cl", "4a", 0.4497, 0.1731, 0.6797], ["Cl", "4a", 0.478, 0.3588, 0.3179]], "relaxed_in": "r²SCAN+rVV10", "starting_structure": "a measured one from the Crystallography Open Database"}, "values": {"electron_mass_mₑ": "over 50", "electron_masses_by_direction_mₑ": {"along c": 28, "along b": "over 50", "along a": "over 50"}, "electron_density_of_states_mass_mₑ": 15, "effective_density_of_conduction_states_at_300_K_per_cm3": 1.4e+21, "conduction_bottom_at": "Γ", "distance_to_the_next_conduction_band_of_its_spin_eV": 0.0, "distance_to_the_conduction_bottom_of_the_other_spin_eV": 0.73, "hole_mass_mₑ": 47, "hole_masses_by_direction_mₑ": {"along a": 25, "along c": "over 50", "along b": "over 50"}, "hole_density_of_states_mass_mₑ": 12, "effective_density_of_valence_states_at_300_K_per_cm3": 1e+21, "valence_top_at": "zone-boundary point k = (0.5, 0.5, 0.5)", "distance_to_the_next_valence_band_of_its_spin_eV": 0.0, "distance_to_the_valence_top_of_the_other_spin_eV": 2.53}, "ground_state": {"method": "r²SCAN+rVV10", "program": "dft", "energy_above_hull_meV_per_atom": 163, "magnetic_order": "ferromagnetic", "kind_of_order_is_decided_in_this_method": false}, "notes_on_the_results": {"notes": ["Electrons, whose edge lies at Γ: 27.7 mₑ along c, 180 along b and 230 along a, with a harmonic mean of 65. Their density-of-states mass, that of one band with both spins which would hold as many carriers as all their valleys do, is 14.7 mₑ. At the edge's own wavevector, the next band of its spin lies 0.04 eV higher. Among the states within 0.1 eV of the edge, that vertical distance falls to zero. The other spin's edge lies about 0.73 eV higher.", "Holes, whose edge lies at the zone-boundary point k = (0.5, 0.5, 0.5): 24.7 mₑ along a, 65 along c and 130 along b, with a harmonic mean of 47.3. Their density-of-states mass, that of one band with both spins which would hold as many carriers as all their valleys do, is 11.8 mₑ. At the edge's own wavevector, the next band of its spin lies 0.08 eV lower. Among the states within 0.1 eV of the edge, that vertical distance falls to zero. The other spin's edge lies about 2.53 eV lower.", "The gap of these bands, 0.54 eV, is well under HSE06's, 1.59, so their edges may be other states than the real ones, or have other shapes.", "A check of the slopes at some points suggests that the interpolation makes the holes about 9% too heavy.", "The remaining notes are on the crystal's structure and ground state.", "The magnetic order is undecided, since the lowest states are too close to rank with confidence."], "on_the_method": {"known_error": "We have no test on magnets or on crystals of molecules or on bands as narrow as its electrons' and holes', whose masses depend strongly on the functional, and whose real carriers often hop as small polarons."}}, "run_times": {"this_property": ["r²SCAN+rVV10 single point with band energies, 5 runs (42 atoms, 108 k-points, spin-polarised): from 75 s (bands at 1 k-point) to 4.6 min (bands at 320 k-points) on 16 vCPUs (Intel Xeon), summing to 13 min.", "BoltzTraP2, band interpolation and Boltzmann transport (42 atoms, 6 bands, 60 irreducible k-points): 3 s on 4 vCPUs (AMD EPYC).", "Together these used 3.5 vCPU-hours."]}}